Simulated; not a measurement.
{"series": "Loss of X from ZrBrX3 as a radical, in the gas", "what_changes": "the ligand X", "about": "These values are gathered from the members' own records, and the series may have further members that aren't given here. A pair of members is compared in the methods that have both. The methods disagree on it if two put it in opposite orders, each by more than any stated margin, and it's otherwise too close to tell if one is within that margin. Signs are counted likewise. A percentage is null where the mean size is within the margin. Agreement between methods doesn't show that they're right.", "quantities": [{"quantity": "the reaction's enthalpy at 298 K, in kJ/mol", "methods_and_checks": ["Single points, in Gaussian bases, on PBE0-D3(BJ) structures, with shared vibrational and spin–orbit terms. CCSD(T) is in a triple-zeta basis, with MP2's correction to quadruple zeta. A member may never have been made. The check that follows covers only the members that are marked as within it. On 30 measured transition metals' bond enthalpies (nearly all to F, Cl or methyl, and none of them to Zr or Hf), ωB97M-V is off by a mean of 18 kJ/mol (4.8%), and passes the marks that were set beforehand."], "members": [{"member": "ZrCl3Br (X = Cl)", "ωB97M-V": 471.9, "PBE0-D3(BJ)": 472.8, "r²SCAN-D4": 480.7, "ωB97M(2)": 472.4, "CCSD(T)": 469.1}, {"member": "ZrBr(NMe2)3 (X = NMe2, dimethylamido)", "ωB97M-V": 378.3, "PBE0-D3(BJ)": 363.7, "r²SCAN-D4": 355.3, "ωB97M(2)": 384.9, "CCSD(T)": 385.3}, {"member": "ZrBr(OMe)3 (X = OMe, methoxo)", "ωB97M-V": 469.2, "PBE0-D3(BJ)": 454.0, "r²SCAN-D4": 450.9, "ωB97M(2)": 474.4, "CCSD(T)": 478.8}], "agreement": {"margin": 4.0, "all methods": {"on_each_member's_sign": {"agree": 3, "disagree": 0}, "on_each_pair's_order": {"agree": 2, "disagree": 1}}, "PBE0-D3(BJ) against ωB97M-V": {"on_each_member's_sign": {"agree": 3, "disagree": 0}, "on_each_pair's_order": {"agree": 2, "disagree": 0, "too_close_to_tell": 1}, "mean_difference": -9.63, "mean_absolute_difference_as_percent_of_the_mean_size": 2.3, "mean_absolute_difference_in_changes_between_members_as_percent_of_their_mean_size": 17.2}, "r²SCAN-D4 against ωB97M-V": {"on_each_member's_sign": {"agree": 3, "disagree": 0}, "on_each_pair's_order": {"agree": 2, "disagree": 0, "too_close_to_tell": 1}, "mean_difference": -10.8, "mean_absolute_difference_as_percent_of_the_mean_size": 3.8, "mean_absolute_difference_in_changes_between_members_as_percent_of_their_mean_size": 34.0}, "ωB97M(2) against ωB97M-V": {"on_each_member's_sign": {"agree": 3, "disagree": 0}, "on_each_pair's_order": {"agree": 2, "disagree": 0, "too_close_to_tell": 1}, "mean_difference": 4.1, "mean_absolute_difference_as_percent_of_the_mean_size": 0.9, "mean_absolute_difference_in_changes_between_members_as_percent_of_their_mean_size": 6.5}, "CCSD(T) against ωB97M-V": {"on_each_member's_sign": {"agree": 3, "disagree": 0}, "on_each_pair's_order": {"agree": 2, "disagree": 0, "too_close_to_tell": 1}, "mean_difference": 4.6, "mean_absolute_difference_as_percent_of_the_mean_size": 1.5, "mean_absolute_difference_in_changes_between_members_as_percent_of_their_mean_size": 13.2}}}, {"quantity": "the length of the bond that breaks, in Å", "methods_and_checks": ["Relaxed in PBE0-D3(BJ), in the DFT code. On 33 measured gas-phase bond lengths, PBE0-D3(BJ) is off by a mean of 0.009 Å (0.5%), and passes the marks that were set beforehand."], "members": [{"member": "ZrCl3Br (X = Cl)", "PBE0-D3(BJ)": 2.315}, {"member": "ZrBr(NMe2)3 (X = NMe2, dimethylamido)", "PBE0-D3(BJ)": 2.019}, {"member": "ZrBr(OMe)3 (X = OMe, methoxo)", "PBE0-D3(BJ)": 1.904}]}]}